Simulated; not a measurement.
{"material": "NaTa₀.₂₅Sb₀.₇₅O₃/YGaO₃ on SrTiO₃(001)", "family": "junctions of perovskite oxides", "design": {"substrate": "SrTiO3", "face": "001", "first": "NaTa0.25Sb0.75O3", "second": "YGaO3"}, "junction": "NaTa₀.₂₅Sb₀.₇₅O₃/YGaO₃ on SrTiO₃(001)", "structure": "perovskite", "substrate": "SrTiO₃", "face": "(001)", "method": {"program": "dft", "version": "0.2.0 for most permittivities and relaxations of superlattices", "settings": "PAW at 520 eV. Each layer is relaxed in r²SCAN as a strained bulk crystal. Its band edges are those of a dielectric-dependent hybrid, which is PBE0 with its share of exact exchange set once to the inverse of the layer's electronic permittivity in r²SCAN. r²SCAN adds the shifts from a finer k-mesh and from spin–orbit coupling. The potentials at the atoms of an r²SCAN superlattice line up the two layers, whose middles are held while the interfaces relax, and the barriers are the mean of its two interfaces'."}, "check_against_measurements": {"summary": "The barrier for holes was compared with five measured junctions (Schafranek et al., 2011; Treske et al., 2015; Baniecki et al., 2017; Kim et al., 2019; Hoffmann et al., 2026), which are too few for a verdict. Two of the five are photoemission values that their authors think 0.3 and 0.4 eV too small, and two more junctions were left out since laboratories disagree. Its mean error was 0.58 eV in a value, more than the measured values' mean size of 0.34 eV, and 0.43 eV in a change between two junctions, which beats predicting no change (0.73 eV) only through one of the five. Two barriers calculated as 1.1 eV were measured as 0.16 and 0.30 eV, and one calculated as −0.54 eV as 0.15 eV. HSE06, which hadn't been chosen beforehand, did better on the same five, with 0.37 eV in a value and 0.16 eV in a change. The barrier for electrons did worse than predicting no change, with a mean error of 1.2 eV on six junctions, whose values were derived from valence offsets and gaps, or from tunnelling fits that their authors call underestimates (Kim et al., 2017 and 2019; Cho et al., 2021). Alloys and the gaps are unchecked.", "properties": {"barrier for holes": {"bar": "missed, with too few cases, an error in a change of 0.43 eV, against a bar of 0.35 and 0.73 for predicting no change, and an error in a value of 0.58 eV, against a bar of 0.17", "least_change_taken_as_resolved": "0.75 eV"}}, "failed": {"barrier for electrons": "an error in a change of 0.83 eV, against a bar of 0.13 and 0.27 for predicting no change"}}, "warnings": "An alloy is one small ordered cell, the interfaces are undoped, and the atoms don't vibrate. Whether a layer could be grown, or would relax its strain, separate or take another structure, is untested. Each bulk layer keeps a centre of inversion, so a ferroelectric is calculated unpolarised. The superlattice's free planes can polarise. In five junctions with a titanate, barring their moves in the plane changed the r²SCAN line-up by up to 0.05 eV. Relaxed in the DFT code's r²SCAN, eleven alloys' lattice constants lay from 0.1% below to 0.8% above the interpolated ones, so an alloy's strains can be out by that much. Two B cations in equal amounts are in rock-salt order, whose gap may be far from a random alloy's. The layers share an AO plane at one interface and a BO₂ plane at the other, and the barriers are the mean of the two. Those planes leave no charge even where the cations' valences differ, so any electron gas is left out.", "definitions": "The barrier for electrons is the second layer's conduction edge less the first's, and that for holes is the first's valence edge less the second's. Of the four methods, the last is the result, and the only one that the check against measurements speaks of. The substrate only sets the lattice in the plane. Strain is positive under tension, against a lattice that in an alloy is interpolated linearly between calculated ones.", "barriers_from_the_first_layer_into_the_second_eV": {"r²SCAN": {"electrons": 2.331, "holes": -0.536}, "HSE06": {"electrons": 2.405, "holes": -0.591}, "dielectric-dependent hybrid": {"electrons": 2.348, "holes": -0.687}, "that hybrid with spin–orbit coupling": {"electrons": 2.344, "holes": -0.693}}, "calculated_alignment": "staggered (type II)", "layers": [{"material": "NaTa₀.₂₅Sb₀.₇₅O₃", "is_an_ordered_model_of_an_alloy": true, "strains_along_the_cell_vectors_in_the_plane_percent": [1.51, 1.51], "principal_strains_in_the_plane_percent": [1.51, 1.51], "strain_along_the_growth_percent": -0.39, "mean_bonds_A": {"Ta–O": 1.983, "Sb–O": 1.989}, "mean_B_O_B_angles_degrees": {"in the plane": 156.3, "across the plane": 153.1}, "electronic_permittivity_r2scan": 4.01, "share_of_exact_exchange": 0.249, "orbitals_of_the_edges_r2scan": {"valence": {"O 2p": 0.996}, "conduction": {"O 2s": 0.189, "O 2p": 0.348, "Ta 6s": 0.02, "Ta 5d": 0.01, "Sb 5s": 0.373, "Na 3s": 0.057}}, "gap_eV": {"r²SCAN": 2.601, "HSE06": 3.58, "dielectric-dependent hybrid": 4.314, "that hybrid with spin–orbit coupling": 4.321}, "structure_before_relaxing_A": {"symbols": ["O", "O", "O", "O", "O", "O", "O", "O", "O", "O", "O", "O", "Ta", "Sb", "Sb", "Sb", "Na", "Na", "Na", "Na"], "cell": [[5.524, 0.0, 0.0], [0.0, 5.524, 0.0], [0.0, 0.0, 7.62725]], "positions": [[1.2429, 1.5191, -0.190685], [4.0049, 1.2429, 0.190685], [1.5191, 4.2811, -0.190685], [4.2811, 4.0049, 0.190685], [0.276195, 0.0, 1.906812], [2.485805, 2.762, 1.906812], [1.2429, 1.5191, 4.00431], [4.0049, 1.2429, 3.62294], [1.5191, 4.2811, 4.00431], [4.2811, 4.0049, 3.62294], [-0.276195, 0.0, 5.720437], [3.038195, 2.762, 5.720437], [0.0, 0.0, 0.0], [2.762, 2.762, 0.0], [0.0, 0.0, 3.813625], [2.762, 2.762, 3.813625], [2.762, 0.0, 1.906812], [0.0, 2.762, 1.906812], [2.762, 0.0, 5.720437], [0.0, 2.762, 5.720437]]}, "structure_after_relaxing_A": {"symbols": ["O", "O", "O", "O", "O", "O", "O", "O", "O", "O", "O", "O", "Ta", "Sb", "Sb", "Sb", "Na", "Na", "Na", "Na"], "cell": [[5.524, 0.0, 0.0], [0.0, 5.524, 0.0], [-0.003424, 0.007793, 7.666032]], "positions": [[1.217815, 1.54764, 7.377755], [3.979267, 1.223589, 0.297434], [1.541309, 4.308204, 7.368598], [4.302761, 3.984152, 0.288277], [0.418569, 0.071015, 1.923769], [2.282643, 2.873392, 1.919345], [1.167809, 1.592005, 4.165996], [3.927706, 1.181279, 3.483637], [1.592871, 4.350514, 4.182395], [4.352767, 3.939788, 3.500037], [5.102007, -0.063222, 5.742263], [3.237933, 2.658401, 5.746687], [0.0, 0.0, 0.0], [2.762, 2.762, 0.0], [-0.001712, 0.003896, 3.833016], [2.760288, 2.765896, 3.833016], [2.791041, -0.157289, 1.911166], [-0.046532, 2.611524, 1.91435], [2.729535, 0.165082, 5.754866], [0.043108, 2.920268, 5.751682]]}}, {"material": "YGaO₃", "is_an_ordered_model_of_an_alloy": false, "strains_along_the_cell_vectors_in_the_plane_percent": [2.79, 2.79], "principal_strains_in_the_plane_percent": [2.79, 2.79], "strain_along_the_growth_percent": -2.71, "mean_bonds_A": {"Ga–O": 2.007}, "mean_B_O_B_angles_degrees": {"in the plane": 147.4, "across the plane": 142.8}, "electronic_permittivity_r2scan": 4.25, "share_of_exact_exchange": 0.235, "orbitals_of_the_edges_r2scan": {"valence": {"O 2p": 0.991}, "conduction": {"O 2s": 0.285, "O 2p": 0.134, "Ga 4s": 0.408, "Y 4s": 0.01, "Y 5s": 0.159}}, "gap_eV": {"r²SCAN": 4.395, "HSE06": 5.394, "dielectric-dependent hybrid": 5.975, "that hybrid with spin–orbit coupling": 5.972}, "structure_before_relaxing_A": {"symbols": ["O", "O", "O", "O", "O", "O", "O", "O", "O", "O", "O", "O", "Ga", "Ga", "Ga", "Ga", "Y", "Y", "Y", "Y"], "cell": [[5.524, 0.0, 0.0], [0.0, 5.524, 0.0], [0.0, 0.0, 7.475496]], "positions": [[1.2429, 1.5191, -0.186887], [4.0049, 1.2429, 0.186887], [1.5191, 4.2811, -0.186887], [4.2811, 4.0049, 0.186887], [0.276201, 0.0, 1.868874], [2.485799, 2.762, 1.868874], [1.2429, 1.5191, 3.924635], [4.0049, 1.2429, 3.550861], [1.5191, 4.2811, 3.924635], [4.2811, 4.0049, 3.550861], [-0.276201, 0.0, 5.606622], [3.038201, 2.762, 5.606622], [0.0, 0.0, 0.0], [2.762, 2.762, 0.0], [0.0, 0.0, 3.737748], [2.762, 2.762, 3.737748], [2.762, 0.0, 1.868874], [0.0, 2.762, 1.868874], [2.762, 0.0, 5.606622], [0.0, 2.762, 5.606622]]}, "structure_after_relaxing_A": {"symbols": ["O", "O", "O", "O", "O", "O", "O", "O", "O", "O", "O", "O", "Ga", "Ga", "Ga", "Ga", "Y", "Y", "Y", "Y"], "cell": [[5.524, 0.0, 0.0], [0.0, 5.524, 0.0], [0.0, 0.0, 7.393982]], "positions": [[1.089093, 1.674422, 7.000452], [3.851093, 1.087578, 0.39353], [1.672907, 4.436422, 7.000452], [4.434907, 3.849578, 0.39353], [0.587267, 0.203943, 1.848495], [2.174733, 2.965943, 1.848495], [1.089093, 1.674422, 4.090521], [3.851093, 1.087578, 3.303461], [1.672907, 4.436422, 4.090521], [4.434907, 3.849578, 3.303461], [4.936733, -0.203943, 5.545486], [3.349267, 2.558057, 5.545486], [0.0, -0.0, -0.0], [2.762, 2.762, -0.0], [0.0, 0.0, 3.696991], [2.762, 2.762, 3.696991], [2.822141, -0.336663, 1.848495], [-0.060141, 2.425337, 1.848495], [2.701859, 0.336663, 5.545486], [0.060141, 3.098663, 5.545486]]}}], "superlattice": {"thicknesses_A": {"NaTa₀.₂₅Sb₀.₇₅O₃": 21.1, "YGaO₃": 24.0}, "atoms_held": [1, 3, 6, 8, 11, 14, 17, 20, 23, 26, 29, 31, 34, 36, 39, 42, 45, 48, 51, 53, 56, 59, 63, 66, 70, 73, 76, 79, 82, 85, 89, 92, 95, 98, 102, 105, 108, 111, 115, 118], "structure_before_relaxing_A": {"symbols": ["O", "O", "O", "O", "O", "O", "O", "O", "O", "O", "O", "O", "O", "O", "O", "O", "O", "O", "O", "O", "O", "O", "O", "O", "O", "O", "O", "O", "O", "O", "O", "O", "O", "Ta", "Ta", "Ta", "Sb", "Sb", "Sb", "Sb", "Sb", "Sb", "Sb", "Sb", "Na", "Na", "Na", "Na", "Na", "Na", "Na", "Na", "Na", "Na", "Na", "O", "O", "O", "O", "O", "O", "O", "O", "O", "O", "O", "O", "O", "O", "O", "O", "O", "O", "O", "O", "O", "O", "O", "O", "O", "O", "O", "O", "O", "O", "O", "O", "O", "O", "O", "O", "O", "O", "O", "Ga", "Ga", "Ga", "Ga", "Ga", "Ga", "Ga", "Ga", "Ga", "Ga", "Ga", "Ga", "Ga", "Y", "Y", "Y", "Y", "Y", "Y", "Y", "Y", "Y", "Y", "Y", "Y", "Y"], "cell": [[5.524, 0.0, 0.0], [0.0, 5.524, 0.0], [-0.009416, 0.021431, 45.11203]], "positions": [[1.211823, 1.561278, 44.823752], [1.217815, 1.54764, 7.377755], [1.214391, 1.555433, 15.043787], [3.975843, 1.231382, 7.963466], [3.972419, 1.239175, 15.629498], [1.535317, 4.321842, 44.814595], [1.541309, 4.308204, 7.368598], [1.537885, 4.315997, 15.03463], [4.299337, 3.991945, 7.954309], [4.295913, 3.999738, 15.620341], [0.418569, 0.071015, 1.923769], [0.415145, 0.078808, 9.589801], [0.411721, 0.086601, 17.255833], [2.282643, 2.873392, 1.919345], [2.279219, 2.881185, 9.585377], [2.275795, 2.888978, 17.251409], [1.167809, 1.592005, 4.165996], [1.164385, 1.599798, 11.832028], [1.160961, 1.607591, 19.49806], [3.927706, 1.181279, 3.483637], [3.924282, 1.189072, 11.149669], [3.920858, 1.196865, 18.815701], [1.592871, 4.350514, 4.182395], [1.589447, 4.358307, 11.848427], [1.586023, 4.3661, 19.514459], [4.352767, 3.939788, 3.500037], [4.349343, 3.947581, 11.166069], [4.345919, 3.955374, 18.832101], [5.102007, 5.460778, 5.742263], [5.098583, 5.468571, 13.408295], [3.237933, 2.658401, 5.746687], [3.234509, 2.666194, 13.412719], [3.231085, 2.673987, 21.078751], [-0.0, 0.0, -0.0], [5.520576, 0.007793, 7.666032], [5.517152, 0.015586, 15.332064], [2.758576, 2.769793, 7.666032], [2.755152, 2.777586, 15.332064], [5.522288, 0.003896, 3.833016], [5.518864, 0.011689, 11.499048], [5.51544, 0.019482, 19.16508], [2.760288, 2.765896, 3.833016], [2.756864, 2.773689, 11.499048], [2.75344, 2.781482, 19.16508], [2.791041, 5.366711, 1.911166], [2.787617, 5.374504, 9.577198], [2.784193, 5.382297, 17.24323], [5.477468, 2.611524, 1.91435], [5.474044, 2.619317, 9.580382], [5.47062, 2.62711, 17.246414], [2.729535, 0.165082, 5.754866], [2.726111, 0.172875, 13.420898], [0.043108, 2.920268, 5.751682], [0.039684, 2.928061, 13.417714], [0.03626, 2.935854, 21.083746], [1.079677, 1.695853, 22.536554], [1.079677, 1.695853, 29.930536], [1.079677, 1.695853, 37.324518], [3.841677, 1.109009, 23.323614], [3.841677, 1.109009, 30.717596], [3.841677, 1.109009, 38.111578], [3.851093, 1.087578, 0.39353], [1.663491, 4.457853, 22.536554], [1.663491, 4.457853, 29.930536], [1.663491, 4.457853, 37.324518], [4.425491, 3.871009, 23.323614], [4.425491, 3.871009, 30.717596], [4.425491, 3.871009, 38.111578], [4.434907, 3.849578, 0.39353], [0.577851, 0.225374, 24.778579], [0.577851, 0.225374, 32.172561], [0.577851, 0.225374, 39.566543], [2.165317, 2.987374, 24.778579], [2.165317, 2.987374, 32.172561], [2.165317, 2.987374, 39.566543], [1.079677, 1.695853, 27.020605], [1.079677, 1.695853, 34.414587], [1.079677, 1.695853, 41.808569], [3.841677, 1.109009, 26.233545], [3.841677, 1.109009, 33.627527], [3.841677, 1.109009, 41.021509], [1.663491, 4.457853, 27.020605], [1.663491, 4.457853, 34.414587], [1.663491, 4.457853, 41.808569], [4.425491, 3.871009, 26.233545], [4.425491, 3.871009, 33.627527], [4.425491, 3.871009, 41.021509], [4.927317, 5.341488, 21.081588], [4.927317, 5.341488, 28.47557], [4.927317, 5.341488, 35.869552], [4.927317, 5.341488, 43.263534], [3.339851, 2.579488, 28.47557], [3.339851, 2.579488, 35.869552], [3.339851, 2.579488, 43.263534], [5.514584, 0.021431, 22.930084], [5.514584, 0.021431, 30.324066], [5.514584, 0.021431, 37.718048], [2.752584, 2.783431, 22.930084], [2.752584, 2.783431, 30.324066], [2.752584, 2.783431, 37.718048], [2.762, 2.762, 0.0], [5.514584, 0.021431, 26.627075], [5.514584, 0.021431, 34.021057], [5.514584, 0.021431, 41.415039], [2.752584, 2.783431, 26.627075], [2.752584, 2.783431, 34.021057], [2.752584, 2.783431, 41.415039], [2.812725, 5.208768, 24.778579], [2.812725, 5.208768, 32.172561], [2.812725, 5.208768, 39.566543], [5.454443, 2.446768, 24.778579], [5.454443, 2.446768, 32.172561], [5.454443, 2.446768, 39.566543], [2.692443, 0.358094, 21.081588], [2.692443, 0.358094, 28.47557], [2.692443, 0.358094, 35.869552], [2.692443, 0.358094, 43.263534], [0.050725, 3.120094, 28.47557], [0.050725, 3.120094, 35.869552], [0.050725, 3.120094, 43.263534]]}, "structure_after_relaxing_A": {"symbols": ["O", "O", "O", "O", "O", "O", "O", "O", "O", "O", "O", "O", "O", "O", "O", "O", "O", "O", "O", "O", "O", "O", "O", "O", "O", "O", "O", "O", "O", "O", "O", "O", "O", "Ta", "Ta", "Ta", "Sb", "Sb", "Sb", "Sb", "Sb", "Sb", "Sb", "Sb", "Na", "Na", "Na", "Na", "Na", "Na", "Na", "Na", "Na", "Na", "Na", "O", "O", "O", "O", "O", "O", "O", "O", "O", "O", "O", "O", "O", "O", "O", "O", "O", "O", "O", "O", "O", "O", "O", "O", "O", "O", "O", "O", "O", "O", "O", "O", "O", "O", "O", "O", "O", "O", "O", "Ga", "Ga", "Ga", "Ga", "Ga", "Ga", "Ga", "Ga", "Ga", "Ga", "Ga", "Ga", "Ga", "Y", "Y", "Y", "Y", "Y", "Y", "Y", "Y", "Y", "Y", "Y", "Y", "Y"], "cell": [[5.524, 0.0, 0.0], [0.0, 5.524, 0.0], [-0.009416, 0.021431, 45.11203]], "positions": [[1.119287, 1.537861, 44.672567], [1.217815, 1.54764, 7.377755], [1.210408, 1.560412, 15.037049], [3.975843, 1.231382, 7.963466], [3.972801, 1.247477, 15.633465], [1.569642, 4.352085, 44.675831], [1.541309, 4.308204, 7.368598], [1.534216, 4.317651, 15.034655], [4.299337, 3.991945, 7.954309], [4.287973, 4.008294, 15.616112], [0.446395, 0.120016, 1.953244], [0.415145, 0.078808, 9.589801], [0.433306, 0.113217, 17.249379], [2.303789, 2.905434, 1.918197], [2.279219, 2.881185, 9.585377], [2.24809, 2.889286, 17.247667], [1.167334, 1.603485, 4.186748], [1.164385, 1.599798, 11.832028], [1.222309, 1.549232, 19.566814], [3.942231, 1.191317, 3.491457], [3.924282, 1.189072, 11.149669], [3.880008, 1.136929, 18.802694], [1.592815, 4.370874, 4.196857], [1.589447, 4.358307, 11.848427], [1.671947, 4.429946, 19.535716], [4.367754, 3.964208, 3.512337], [4.349343, 3.947581, 11.166069], [4.394761, 3.919912, 18.705823], [5.089982, 5.468027, 5.761981], [5.098583, 5.468571, 13.408295], [3.232913, 2.667625, 5.740428], [3.234509, 2.666194, 13.412719], [3.261938, 2.618097, 21.002059], [-0.071333, -0.006593, 0.105932], [5.520576, 0.007793, 7.666032], [5.515287, 0.01519, 15.325135], [2.758576, 2.769793, 7.666032], [2.752052, 2.778932, 15.324069], [5.526127, 0.020204, 3.865371], [5.518864, 0.011689, 11.499048], [5.502452, 0.001774, 19.150931], [2.759627, 2.779662, 3.807089], [2.756864, 2.773689, 11.499048], [2.797517, 2.801678, 19.136253], [2.76382, 5.341658, 1.97369], [2.787617, 5.374504, 9.577198], [2.777762, 5.380316, 17.20534], [5.526611, 2.624697, 1.980055], [5.474044, 2.619317, 9.580382], [5.479327, 2.595161, 17.171476], [2.730287, 0.18185, 5.751518], [2.726111, 0.172875, 13.420898], [0.038939, 2.928339, 5.749376], [0.039684, 2.928061, 13.417714], [0.023652, 2.979666, 21.243129], [1.203261, 1.582131, 22.581747], [1.079677, 1.695853, 29.930536], [1.077285, 1.695527, 37.330106], [3.887411, 1.123951, 23.246326], [3.841677, 1.109009, 30.717596], [3.844474, 1.104124, 38.113976], [3.851587, 1.026165, 0.248905], [1.713245, 4.469067, 22.629064], [1.663491, 4.457853, 29.930536], [1.667134, 4.455617, 37.329773], [4.36519, 3.927295, 23.358513], [4.425491, 3.871009, 30.717596], [4.424936, 3.866745, 38.114652], [4.500691, 3.8111, 0.248434], [0.565162, 0.211589, 24.80205], [0.577851, 0.225374, 32.172561], [0.579552, 0.211483, 39.553305], [2.164084, 2.977401, 24.802587], [2.165317, 2.987374, 32.172561], [2.171776, 2.97351, 39.56741], [1.09519, 1.683529, 27.036086], [1.079677, 1.695853, 34.414587], [1.091079, 1.658012, 41.799674], [3.854574, 1.114242, 26.219657], [3.841677, 1.109009, 33.627527], [3.844356, 1.086187, 41.027572], [1.676715, 4.455015, 27.029465], [1.663491, 4.457853, 34.414587], [1.661083, 4.435771, 41.795382], [4.443528, 3.853349, 26.246582], [4.425491, 3.871009, 33.627527], [4.439932, 3.841736, 41.026201], [4.962669, 5.37601, 21.005793], [4.9263, 5.341184, 28.478045], [4.927317, 5.341488, 35.869552], [4.949733, 5.335802, 43.231937], [3.346876, 2.574486, 28.482212], [3.339851, 2.579488, 35.869552], [3.316599, 2.576656, 43.276068], [5.558377, -0.044475, 22.944651], [5.514584, 0.021431, 30.324066], [5.513732, 0.016167, 37.708179], [2.717432, 2.8023, 22.944612], [2.752584, 2.783431, 30.324066], [2.754627, 2.778487, 37.714457], [2.814426, 2.806533, 0.088392], [5.518039, 0.019528, 26.632576], [5.514584, 0.021431, 34.021057], [5.519797, -0.011019, 41.382294], [2.761111, 2.782219, 26.634523], [2.752584, 2.783431, 34.021057], [2.757842, 2.768747, 41.41864], [2.817516, 5.212207, 24.784769], [2.812725, 5.208768, 32.172561], [2.812109, 5.196555, 39.558683], [5.452061, 2.440198, 24.746657], [5.454443, 2.446768, 32.172561], [5.46036, 2.43294, 39.552212], [2.694653, 0.353313, 21.267662], [2.689224, 0.358168, 28.475162], [2.692443, 0.358094, 35.869552], [2.67448, 0.347361, 43.257631], [0.054028, 3.117297, 28.461407], [0.050725, 3.120094, 35.869552], [0.054135, 3.062303, 43.2474]]}}, "run_times": ["r²SCAN relaxation of a strained layer in the DFT code, 4 runs (20 atoms): 27 to 108 s each on 16 vCPUs (AMD EPYC, Intel Xeon).", "r²SCAN bands and permittivity of a strained layer in the DFT code, 2 runs (20 atoms): 62 to 74 s each on 16 vCPUs (AMD EPYC).", "r²SCAN, HSE06, dielectric-dependent hybrid and spin–orbit levels of a strained layer in the DFT code, 2 runs (20 atoms): 82 to 88 s each on 16 vCPUs (AMD EPYC).", "r²SCAN relaxation of the superlattice (120 atoms): 184 s on 16 vCPUs (AMD EPYC)."]}